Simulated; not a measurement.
{"series": "Light impurities in TaB₂, between the sites", "what_changes": "the guest", "about": "These values are gathered from the members' own records, and the series may have further members that aren't given here. A pair of members is compared in the methods that have both. The methods disagree on it if two put it in opposite orders, each by more than any stated margin, and it's otherwise too close to tell if one is within that margin. Signs are counted likewise. A percentage is null where the mean size is within the margin. Agreement between methods doesn't show that they're right.", "quantities": [{"quantity": "the static solution energy from the guest's element, in eV", "methods_and_checks": ["Calculated in VASP, in an ideal crystal, at r²SCAN's structures, which began from learned potentials' searches. The other methods are single points. We found no sound measurement for this sort of guest and host, so these values are unchecked."], "members": [{"member": "H", "note": "The guest's element is taken as H₂ gas. Its own record lists a doubt.", "r²SCAN": 2.68, "r²SCAN+rVV10": 2.65, "PBEsol": 2.42, "RPBE": 2.67}, {"member": "C", "note": "The guest's element is taken as diamond, which is not its standard state. Its own record lists a doubt.", "r²SCAN": 5.63, "r²SCAN+rVV10": 5.68, "PBEsol": 5.71, "RPBE": 5.3}, {"member": "N", "note": "The guest's element is taken as N₂ gas. Its own record lists a doubt.", "r²SCAN": 3.64, "r²SCAN+rVV10": 3.57, "PBEsol": 3.74, "RPBE": 3.9}, {"member": "O", "note": "The guest's element is taken as O₂ gas. Its own record lists a doubt.", "r²SCAN": 1.5, "r²SCAN+rVV10": 1.42, "PBEsol": 1.67, "RPBE": 1.89}, {"member": "F", "note": "The guest's element is taken as F₂ gas. Its own record lists a doubt.", "r²SCAN": 3.27, "r²SCAN+rVV10": 3.19, "PBEsol": 3.52, "RPBE": 3.69}, {"member": "Cl", "note": "The guest's element is taken as Cl₂ gas. Its own record lists a doubt.", "r²SCAN": 11.2, "r²SCAN+rVV10": 11.04, "PBEsol": 10.96, "RPBE": 11.06}], "agreement": {"margin": 0.03, "all methods": {"on_each_member's_sign": {"agree": 6, "disagree": 0}, "on_each_pair's_order": {"agree": 15, "disagree": 0}}, "r²SCAN+rVV10 against r²SCAN": {"on_each_member's_sign": {"agree": 6, "disagree": 0}, "on_each_pair's_order": {"agree": 15, "disagree": 0}, "mean_difference": -0.0617, "mean_absolute_difference_as_percent_of_the_mean_size": 1.7, "mean_absolute_difference_in_changes_between_members_as_percent_of_their_mean_size": 2.1}, "PBEsol against r²SCAN": {"on_each_member's_sign": {"agree": 6, "disagree": 0}, "on_each_pair's_order": {"agree": 15, "disagree": 0}, "mean_difference": 0.0167, "mean_absolute_difference_as_percent_of_the_mean_size": 3.9, "mean_absolute_difference_in_changes_between_members_as_percent_of_their_mean_size": 6.6}, "RPBE against r²SCAN": {"on_each_member's_sign": {"agree": 6, "disagree": 0}, "on_each_pair's_order": {"agree": 15, "disagree": 0}, "mean_difference": 0.0983, "mean_absolute_difference_as_percent_of_the_mean_size": 5.6, "mean_absolute_difference_in_changes_between_members_as_percent_of_their_mean_size": 9.7}}}, {"quantity": "the static migration barrier in the easiest direction, in eV", "methods_and_checks": [{"for": ["H"], "about": "Calculated in VASP, in an ideal crystal, at r²SCAN's structures, which began from learned potentials' searches. The other methods are single points. A check against measurements of hydrogen in compounds had too few cases for a verdict."}, {"for": ["C", "N", "O"], "about": "Calculated in VASP, in an ideal crystal, at r²SCAN's structures, which began from learned potentials' searches. The other methods are single points. A check against measurements of B, C, N or O in compounds had too few cases for a verdict."}, {"for": ["F", "Cl"], "about": "Calculated in VASP, in an ideal crystal, at r²SCAN's structures, which began from learned potentials' searches. The other methods are single points. We found no sound measurement for this sort of guest and host, so these values are unchecked."}], "members": [{"member": "H", "note": "With vacancies in equilibrium, r²SCAN has at most about 10^-17 of the guests as interstitials at 400 °C. Its own record lists a doubt.", "r²SCAN": 0.42, "r²SCAN+rVV10": 0.43, "PBEsol": 0.43, "RPBE": 0.4}, {"member": "C", "note": "With vacancies in equilibrium, r²SCAN has at most about 10^-22 of the guests as interstitials at 400 °C. Its own record lists a doubt.", "r²SCAN": 0.63, "r²SCAN+rVV10": 0.64, "PBEsol": 0.77, "RPBE": 0.62}, {"member": "N", "note": "With vacancies in equilibrium, r²SCAN has at most about 10^-7 of the guests as interstitials at 400 °C. Its own record lists a doubt.", "r²SCAN": 0.84, "r²SCAN+rVV10": 0.8, "PBEsol": 0.63, "RPBE": 0.74}, {"member": "O", "note": "With vacancies in equilibrium, r²SCAN has at most about 10^-9 of the guests as interstitials at 400 °C. Its own record lists a doubt.", "r²SCAN": 0.91, "r²SCAN+rVV10": 0.9, "PBEsol": 0.83, "RPBE": 0.84}, {"member": "F", "note": "With vacancies in equilibrium, r²SCAN has at most about 10^-27 of the guests as interstitials at 400 °C. Its own record lists a doubt.", "r²SCAN": 0.35, "r²SCAN+rVV10": 0.37, "PBEsol": 0.41, "RPBE": 0.34}, {"member": "Cl", "note": "With vacancies in equilibrium, r²SCAN has at most about 10^-33 of the guests as interstitials at 400 °C. Its own record lists a doubt.", "r²SCAN": 0.91, "r²SCAN+rVV10": 0.92, "PBEsol": 0.86, "RPBE": 0.84}], "agreement": {"margin": 0.03, "all methods": {"on_each_member's_sign": {"agree": 6, "disagree": 0}, "on_each_pair's_order": {"agree": 12, "disagree": 1, "too_close_to_tell": 2}}, "r²SCAN+rVV10 against r²SCAN": {"on_each_member's_sign": {"agree": 6, "disagree": 0}, "on_each_pair's_order": {"agree": 14, "disagree": 0, "too_close_to_tell": 1}, "mean_difference": 0.0, "mean_absolute_difference_as_percent_of_the_mean_size": 2.5, "mean_absolute_difference_in_changes_between_members_as_percent_of_their_mean_size": 8.0}, "PBEsol against r²SCAN": {"on_each_member's_sign": {"agree": 6, "disagree": 0}, "on_each_pair's_order": {"agree": 12, "disagree": 1, "too_close_to_tell": 2}, "mean_difference": -0.0217, "mean_absolute_difference_as_percent_of_the_mean_size": 13.5, "mean_absolute_difference_in_changes_between_members_as_percent_of_their_mean_size": 49.8}, "RPBE against r²SCAN": {"on_each_member's_sign": {"agree": 6, "disagree": 0}, "on_each_pair's_order": {"agree": 14, "disagree": 0, "too_close_to_tell": 1}, "mean_difference": -0.0467, "mean_absolute_difference_as_percent_of_the_mean_size": 6.9, "mean_absolute_difference_in_changes_between_members_as_percent_of_their_mean_size": 15.2}}}, {"quantity": "log₁₀ of a lone interstitial's diffusivity in m²/s, in the fastest direction at 400 °C, by transition-state theory with the guest's own vibrations", "methods_and_checks": [{"for": ["H"], "about": "Calculated in VASP, in an ideal crystal, at r²SCAN's structures, which began from learned potentials' searches. The other methods are single points. A check against measurements of hydrogen in compounds had too few cases for a verdict."}, {"for": ["C", "N", "O"], "about": "Calculated in VASP, in an ideal crystal, at r²SCAN's structures, which began from learned potentials' searches. The other methods are single points. A check against measurements of B, C, N or O in compounds had too few cases for a verdict."}, {"for": ["F", "Cl"], "about": "Calculated in VASP, in an ideal crystal, at r²SCAN's structures, which began from learned potentials' searches. The other methods are single points. We found no sound measurement for this sort of guest and host, so these values are unchecked."}], "members": [{"member": "H", "note": "With vacancies in equilibrium, r²SCAN has at most about 10^-17 of the guests as interstitials at 400 °C. Its own record lists a doubt.", "r²SCAN": -9.7, "r²SCAN+rVV10": -9.8, "PBEsol": -9.8, "RPBE": -9.6}, {"member": "C", "note": "With vacancies in equilibrium, r²SCAN has at most about 10^-22 of the guests as interstitials at 400 °C. Its own record lists a doubt.", "r²SCAN": -11.3, "r²SCAN+rVV10": -11.4, "PBEsol": -11.5, "RPBE": -11.2}, {"member": "N", "note": "With vacancies in equilibrium, r²SCAN has at most about 10^-7 of the guests as interstitials at 400 °C. Its own record lists a doubt.", "r²SCAN": -13.0, "r²SCAN+rVV10": -12.7, "PBEsol": -11.4, "RPBE": -12.3}, {"member": "O", "note": "With vacancies in equilibrium, r²SCAN has at most about 10^-9 of the guests as interstitials at 400 °C. Its own record lists a doubt.", "r²SCAN": -13.6, "r²SCAN+rVV10": -13.5, "PBEsol": -13.0, "RPBE": -13.0}, {"member": "F", "note": "With vacancies in equilibrium, r²SCAN has at most about 10^-27 of the guests as interstitials at 400 °C. Its own record lists a doubt.", "r²SCAN": -9.6, "r²SCAN+rVV10": -9.7, "PBEsol": -10.0, "RPBE": -9.4}, {"member": "Cl", "note": "With vacancies in equilibrium, r²SCAN has at most about 10^-33 of the guests as interstitials at 400 °C. Its own record lists a doubt.", "r²SCAN": -13.7, "r²SCAN+rVV10": -13.7, "PBEsol": -13.3, "RPBE": -13.2}], "agreement": {"margin": 0.3, "all methods": {"on_each_member's_sign": {"agree": 6, "disagree": 0}, "on_each_pair's_order": {"agree": 12, "disagree": 0, "too_close_to_tell": 3}}, "r²SCAN+rVV10 against r²SCAN": {"on_each_member's_sign": {"agree": 6, "disagree": 0}, "on_each_pair's_order": {"agree": 13, "disagree": 0, "too_close_to_tell": 2}, "mean_difference": 0.0167, "mean_absolute_difference_as_percent_of_the_mean_size": 1.0, "mean_absolute_difference_in_changes_between_members_as_percent_of_their_mean_size": 8.0}, "PBEsol against r²SCAN": {"on_each_member's_sign": {"agree": 6, "disagree": 0}, "on_each_pair's_order": {"agree": 12, "disagree": 0, "too_close_to_tell": 3}, "mean_difference": 0.317, "mean_absolute_difference_as_percent_of_the_mean_size": 4.7, "mean_absolute_difference_in_changes_between_members_as_percent_of_their_mean_size": 38.1}, "RPBE against r²SCAN": {"on_each_member's_sign": {"agree": 6, "disagree": 0}, "on_each_pair's_order": {"agree": 13, "disagree": 0, "too_close_to_tell": 2}, "mean_difference": 0.367, "mean_absolute_difference_as_percent_of_the_mean_size": 3.1, "mean_absolute_difference_in_changes_between_members_as_percent_of_their_mean_size": 14.2}}}]}